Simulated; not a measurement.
{"formula": "YHfZr2N4", "space_group": "R3m", "property": "electric field gradients and quadrupole couplings", "method": {"name": "r²SCAN", "program": "dft", "known_error": "In our tests on 74 crystals, 83 quadrupole couplings of various elements lay typically 10% from the measured ones, and within 25% four times in five, though small ones can be far off."}, "notes": ["The gradients are for atoms at rest. Vzz is the tensor's principal value of largest size. A coupling is the size of eQVzz/h, for the isotope's tabulated quadrupole moment Q (Stone, IAEA, INDC(NDS)-0833, 2021). A site's number counts its element's sites in the structure's order.", "Spin–orbit coupling is left out, which can move the gradients at and beside Hf. In our tests it moved some heavy elements' by next to nothing, and Bi's in Bi₂Se₃ by over half."], "caution": "Some of these results are doubtful; see the notes after them.", "structure": {"cell": {"a": 3.272, "c": 32.263}, "sites": [["Y", "3a", 0, 0, 0], ["Hf", "3a", 0, 0, 0.2478], ["Zr", "3a", 0, 0, 0.4999], ["Zr", "3a", 0, 0, 0.7521], ["N", "3a", 0, 0, 0.1259], ["N", "3a", 0, 0, 0.3788], ["N", "3a", 0, 0, 0.6194], ["N", "3a", 0, 0, 0.8757]], "relaxed_in": "r²SCAN", "starting_structure": "a calculated one, made by putting other elements into a structure from the Materials Project or the Crystallography Open Database and relaxing it with the learned potential PET-OMat"}, "values": {"sites": {"Y": {"Vzz_1e21_V_per_m2": -3.87, "asymmetry": 0.0}, "Hf": {"Vzz_1e21_V_per_m2": 3.13, "asymmetry": 0.0, "isotope": "177Hf", "quadrupole_coupling_size_MHz": 255, "highest_NQR_line_MHz": 54.6}, "Zr1": {"Vzz_1e21_V_per_m2": 0.19, "asymmetry": 0.0, "isotope": "91Zr", "quadrupole_coupling_size_MHz": 0.824, "highest_NQR_line_MHz": 0.247}, "Zr2": {"Vzz_1e21_V_per_m2": 0.37, "asymmetry": 0.0, "isotope": "91Zr", "quadrupole_coupling_size_MHz": 1.58, "highest_NQR_line_MHz": 0.474}, "N1": {"Vzz_1e21_V_per_m2": -0.01}, "N2": {"Vzz_1e21_V_per_m2": 0.08, "asymmetry": 0.0, "Vzz_axis": "along c", "isotope": "14N", "quadrupole_coupling_size_MHz": 0.039, "highest_NQR_line_MHz": 0.029}, "N3": {"Vzz_1e21_V_per_m2": -0.17, "asymmetry": 0.0, "Vzz_axis": "along c", "isotope": "14N", "quadrupole_coupling_size_MHz": 0.086, "highest_NQR_line_MHz": 0.064}, "N4": {"Vzz_1e21_V_per_m2": -0.3, "asymmetry": 0.0, "Vzz_axis": "along c", "isotope": "14N", "quadrupole_coupling_size_MHz": 0.147, "highest_NQR_line_MHz": 0.11}}}, "ground_state": {"method": "r²SCAN", "program": "dft", "energy_above_hull_meV_per_atom": 25, "magnetic_order": "none"}, "notes_on_the_results": {"notes": ["At N1, a coarser mesh of k-points changes the gradient by 161%.", "At N2, a coarser mesh of k-points changes the gradient by 10%.", "At N3, a coarser mesh of k-points changes the gradient by 8%.", "At N4, a coarser mesh of k-points changes the gradient by 5%.", "By Löwdin's projections, N2's p orbital along the axis of Vzz holds 1.42 electrons, and the two across it 1.42 each on average; N3's p orbital along the axis of Vzz holds 1.43 electrons, and the two across it 1.42 each on average; N4's p orbital along the axis of Vzz holds 1.43 electrons, and the two across it 1.42 each on average. These counts move charge from anions to cations, so they compare only between sites with like neighbours, and to about 0.03 electron. In our tests an imbalance of under 0.2 electron followed the gradient poorly.", "At Y, Hf, Zr1 and Zr2, a coarser mesh of k-points may change the gradient by up to a quarter, or by 0.04 × 10²¹ V/m² where it is small.", "At N1 the asymmetry comes out as 0.00, with Vzz along c, and 14N's coupling and highest NQR line as 0.0066 and 0.0049 MHz. Only Vzz is given as a value, and it shows only that the gradient is near zero, since in a metal so small a one may be mostly the k-mesh's noise."]}, "run_times": {"this_property": ["r²SCAN single point with electric field gradients (8 atoms, 4,563 k-points): 29 s on 16 vCPUs (AMD EPYC).", "r²SCAN single point with electric field gradients (8 atoms, 2,000 k-points): 29 s on 4 vCPUs (AMD EPYC).", "r²SCAN single point (8 atoms, 1,024 k-points): 29 s on 4 vCPUs (AMD EPYC).", "Together these used 12 vCPU-minutes."]}}